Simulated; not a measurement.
{"formula": "Cs3Er(AsO4)2", "space_group": "P-3m1", "property": "relaxed structure and formation energy", "method": {"name": "r²SCAN", "program": "our DFT code", "known_error": "On compounds of trivalent lanthanides with 4f in the core in our tests, it missed measured volumes by 1.5% and five formation enthalpies by 0.1 eV per atom on average. Its competing phases and elements may have used any of our builds. Put on one zero, their energies agreed within 0.13 meV per atom in nine of ten, but about one magnetic run in fifty ended in another state."}, "notes": ["A learned potential took the relaxation's first steps, and DFT finished it. No distortion of lower symmetry was looked for, except any that an order of spins or orbitals brings, so the crystal may be unstable against one.", "The hull is built from a list of measured and predicted phases of these elements, in the same method. Most of those were relaxed by a learned potential and then loosely by DFT, which in a few left the potential's cell as it was.", "A label such as Cs1 counts that element's sites, in the structure's order.", "Our list of phases has no other structure of this formula, so none was compared.", "Er is calculated as trivalent, with its 4f electrons held in the core, so their moment and levels are left out. Its PAW file is pslibrary's, regenerated with an added f projector that was set by agreement with VASP.", "Holding 4f in the core leaves false steps in formation energy from one lanthanide to the next. In our tests against measurement, and relative to La₂O₃, the sesquioxides in plain r²SCAN are bound too weakly by 0.4 eV for each Pr, 0.25 for Nd and 0.1 for Sm, and too strongly by up to 0.1 for Tb to Er and 0.2 for Tm. Gd's and Lu's, with 4f in the valence, are 0.15 and 0.2 too weak on that scale. The steps are smaller in alloys. The energy above the hull mostly cancels these steps. A frozen 4f shell overstates the lanthanides' contraction. In our r²SCAN tests against measured cells, insulators' volumes were typically 2% too large with Pr or Nd and 1 to 2% too small with Dy to Tm, against 0.5% too large with Y, La or Lu.", "The gap in r²SCAN is usually too narrow, but the 4f levels that are left out, above all Pr's and Tb's, can really lie inside a wide gap, and make the real one narrower still."], "structure": {"cell": {"a": 5.942, "c": 8.617}, "sites": [["Cs", "1a", 0, 0, 0], ["Cs", "2d", "1/3", "2/3", 0.241], ["Er", "1b", 0, 0, 0.5], ["As", "2d", "1/3", "2/3", 0.7122], ["O", "2d", "1/3", "2/3", 0.9057], ["O", "6i", 0.1774, 0.8226, 0.6472]], "relaxed_in": "r²SCAN", "before_relaxation": {"source": "a calculated one from the Alexandria database", "space_group": "P-3m1", "cell": {"a": 6.017, "c": 8.764}, "sites": [["Cs", "1a", 0, 0, 0], ["Cs", "2d", "1/3", "2/3", 0.2398], ["Er", "1b", 0, 0, 0.5], ["As", "2d", "1/3", "2/3", 0.7119], ["O", "2d", "1/3", "2/3", 0.9058], ["O", "6i", 0.1762, 0.8238, 0.6473]]}}, "values": {"formation_energy_eV_per_atom": -2.223, "energy_above_hull_meV_per_atom": 0, "band_gap_eV": 4.8, "gap_is_direct": false, "least_direct_gap_eV": 4.95, "density_g_per_cm3": 5.32, "volume_Å3_per_atom": 18.82, "magnetic_order_without_4f_moments": "none", "dimensions_of_bonding": 3, "is_polar": false, "nearest_neighbours_Å": {"As–O": 1.67, "Er–O": 2.22, "Cs–O": 2.89}, "neighbours": {"Cs1": "12 O (6 at 3.53 and 6 at 3.55 Å)", "Cs2": "7 O (1 at 2.89 and 6 at 3.13 Å) [3 more O at 3.66 Å]", "Er": "6 O at 2.22 Å [ErO₆ octahedron]", "As": "4 O (1 at 1.67 and 3 at 1.70 Å) [AsO₄ tetrahedron]", "O1": "1 As at 1.67 Å and 4 Cs (1 at 2.89 and 3 at 3.53 Å)", "O2": "1 As at 1.70 Å, 1 Er at 2.22 Å and 3 Cs (2 at 3.13 and 1 at 3.55 Å)"}, "shortest_distances_of_other_pairs_Å": {"Cs–As": 3.45}, "lowest_mixture_of_other_formulas": [{"formula": "Cs3AsO4", "space_group": "Pnma", "share_of_atoms": 0.571, "formation_energy_eV_per_atom": -1.858, "structure_is_from": "the Materials Project"}, {"formula": "ErAsO4", "space_group": "I4_1/amd", "share_of_atoms": 0.429, "formation_energy_eV_per_atom": -2.654, "structure_is_from": "the Materials Project"}], "energy_above_that_mixture_meV_per_atom": -24}, "notes_on_the_results": {"notes": ["Through its 6 O, Er shares corners with 6 As. Through its 4 O, As shares corners with 3 Er. That count leaves out Cs.", "The formation energy is relative to bcc Cs, hcp Er (taken without spin, though weak 5d moments would lower that metal by about 20 meV per atom in r²SCAN with 4f frozen), black As (not its usual form) and O₂ molecules.", "The relaxed crystal is itself among the listed phases, one from Alexandria.", "No moments survive from a start with parallel spins.", "The band gap is indirect, from A to Γ. The least direct gap lies at Γ."]}, "run_times": {"relaxation_and_ground_state": ["The learned potential PET-OMat, first guess at the structure, which DFT may not use (14 atoms): 14 s on 4 vCPUs (AMD EPYC).", "Our DFT code, r²SCAN single point, 2 runs (14 atoms): 14 s (36 k-points, spin-polarised) and 23 s (240 k-points) on 4 vCPUs (Intel Xeon).", "Our DFT code, r²SCAN relaxation (14 atoms, 36 k-points, 5 steps): 17 s on 4 vCPUs (Intel Xeon).", "Our DFT code, r²SCAN single point with band energies, 3 runs (14 atoms, 36 k-points): from 13 s (bands at 12 k-points) to 18 s (bands at 46 k-points) on 4 vCPUs (Intel Xeon), summing to 46 s.", "Together these used 7.6 vCPU-minutes."]}}